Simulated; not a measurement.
{"formula": "LaNi5As2", "space_group": "Immm", "property": "plasma frequency and Fermi velocity", "method": {"name": "r²SCAN", "program": "The DFT code and BoltzTraP2 26.3.1", "known_error": "In our tests on 28 metals, its plasma frequencies missed the measured ones by 13% in the median and were mostly too high, most of all in the magnets Fe and FeSn, at 1.7 and 2.6 times the measured."}, "notes": ["BoltzTraP2 interpolated the bands from 711 irreducible k-points. The sums over the Fermi surface are at 300 K, without spin–orbit coupling. The plasma frequency is Drude's, unscreened. All electrons are taken to have one mean free path λ, which isn't calculated. Correlations that make electrons heavier are left out.", "These are the figures of the magnetic order that is given, and can change much with that order."], "caution": "The crystal's structure or ground state is in some doubt; see the notes after the results.", "structure": {"cell": {"a": 3.87, "b": 6.542, "c": 9.237}, "sites": [["La", "2a", 0, 0, 0], ["Ni", "2d", 0.5, 0, 0.5], ["Ni", "8l", 0, 0.1835, 0.3581], ["As", "4j", 0.5, 0, 0.256]], "relaxed_in": "r²SCAN", "starting_structure": "a calculated one from the Alexandria database"}, "values": {"plasma_frequency_eV": 3.21, "rms_fermi_velocity_1e5_m_per_s": 2.69, "resistivity_times_mean_free_path_1e-16_ohm_m2": 15.1, "lowest_plasma_frequency_eV": 3.07, "highest_plasma_frequency_eV": 3.45, "resistivity_times_mean_free_path_along_best_axis_1e-16_ohm_m2": 13.9, "resistivity_times_mean_free_path_along_worst_axis_1e-16_ohm_m2": 16.1, "spin_polarisation_of_current_percent": 41}, "ground_state": {"method": "r²SCAN", "program": "dft", "energy_above_hull_meV_per_atom": 95, "magnetic_order": "ferromagnetic", "kind_of_order_is_decided_in_this_method": false}, "notes_on_the_results": {"notes": ["The plasma frequency is 3.45 eV along a, 3.10 along b and 3.07 along c, with a root mean square of 3.21.", "The resistivity times λ is 13.9 × 10⁻¹⁶ Ω m² along a, 15.4 along c and 16.1 along b, with a harmonic mean of 15.1.", "The mean plasma frequency is 2.69 eV for the majority spin and 1.75 eV for the minority spin, which add in squares. In these sums the two spins have 0.28 and 0.51 states per eV and atom, with root-mean-square velocities of 3.78 and 1.82 × 10⁵ m/s. With one relaxation time, the current's spin polarisation is 41%, in favour of the majority spin.", "The remaining notes are on the crystal's structure and ground state.", "The magnetic order is undecided, since the lowest states are too close to rank with confidence. DFT often gives a metal weak moments that the real one lacks, so this one's may not be real."]}, "run_times": {"this_property": ["r²SCAN single point with band energies, 6 runs (8 atoms, 864 k-points, spin-polarised): from 17 s (bands at 114 k-points) to 33 s (bands at 320 k-points) on 16 vCPUs (AMD EPYC), summing to 2.5 min.", "BoltzTraP2, band interpolation and Boltzmann transport, 3 runs (8 atoms): from 6 s (13 bands, 114 irreducible k-points) to 9 s (13 bands, 711 irreducible k-points) on 4 vCPUs (AMD EPYC), summing to 22 s.", "Together these used 41 vCPU-minutes."]}}